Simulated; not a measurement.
{"formula": "Y5Ga2B8", "space_group": "P4/mbm", "property": "optical response and colour of a metal", "method": {"name": "r²SCAN", "program": "dft", "known_error": "In our tests on 21 metals, its reflectance near 633 nm missed the measured one by 4 percentage points in the median, but by 19 to 28 in copper, TiN and AuAl₂, and in an earlier test by 38 in VN."}, "notes": ["The spectrum is that of independent particles, without local fields or spin–orbit coupling. The free electrons' damping isn't calculated, but taken as 0.1 eV. The transitions between bands are smeared by 0.1 eV, and their lifetimes, which would smooth peaks and dips, are left out.", "A reflectance is a flat surface's at normal incidence, and the colour is that of its mirror reflection in daylight. They and ε are means over polarisations. The film is free-standing and has that mean ε, and the sunlight is AM1.5G. The sphere is far smaller than the wavelength, and a value for a range is a mean over photon energy.", "The lowest plasmon is taken as the first energy at which ε₁ rises through zero with an ε₂ under 2, or under 5 if that zero is sharp. The strongest peak of energy loss can lie far higher. Over 8 eV ε₁ often grazes zero, so the plasmon can be many eV wide, and another zero could have counted. Its energy hasn't been tested against measurement."], "structure": {"cell": {"a": 7.255, "c": 8.242}, "sites": [["Y", "2a", 0, 0, 0], ["Y", "8k", 0.182, 0.682, 0.281], ["Ga", "4g", 0.3836, 0.8836, 0], ["B", "4e", 0, 0, 0.3404], ["B", "4h", 0.4086, 0.9086, 0.5], ["B", "8j", 0.0401, 0.1713, 0.5]], "relaxed_in": "r²SCAN", "starting_structure": "a guess, made by putting other elements into another crystal's structure, and relaxing or resizing it with learned potentials"}, "values": {"unscreened_plasma_energy_of_free_electrons_eV": 2.59, "least_unscreened_plasma_energy_over_polarisations_eV": 2.23, "polarisation_of_plasmon_and_onset": "across c", "lowest_plasmon_eV": 16.8, "interband_onset_eV": null, "reflectance_percent": {"450 nm": 44, "550 nm": 47, "633 nm": 48, "650 nm": 48}, "permittivity_at_633_nm": {"ε1": 2.6, "ε2": 17}, "interband_ε2": {"0.5 eV": 54, "0.75 eV": 35, "1 eV": 25, "1.25 eV": 21, "1.5 eV": 17, "2 eV": 17, "3 eV": 8.9, "5 eV": 8.1}, "colour_CIELAB": {"L*": 74, "a*": 0, "b*": 3, "C*": 3}, "sunlight_absorbed_by_an_opaque_piece_percent": 49, "daylight_through_a_10_nm_film_percent": 30, "width_of_hyperbolic_range_eV": 0.0, "absorption_of_a_small_sphere_in_water_um2_per_um3": {"400 to 700 nm": 19, "700 to 1350 nm": 6.9}, "mean_interband_ε2_from_800_to_2500_nm": 28}, "ground_state": {"method": "r²SCAN", "program": "dft", "energy_above_hull_meV_per_atom": 8, "magnetic_order": "none"}, "notes_on_the_results": {"notes": ["The free electrons' plasma energy is 2.59 eV (2.7 across c and 2.2 along c). The plasmon is given for light polarised across c, where the crystal conducts best. That polarisation's ε₁ first rises through zero at 1.24 eV, but with an ε₂ of 20 that is too damped to count as a plasmon. The lowest zero that is sharp, or has little loss, is the plasmon at 16.80 eV.", "For light polarised across c, the ε₂ of the transitions between bands is already over 1 at 0.3 eV, the lowest energy that is looked at, so no onset is given. A clear window, in which it stays under 1 just above the plasmon, is looked for only where the plasmon lies under 5 eV.", "At 633 nm, depending on the polarisation, it reflects 50% across c and 44% along c, a contrast of 6 points.", "The absorption of a small sphere of it in water has no strong, clear peak between 0.5 and 5 eV, but rises to 46 μm² per μm³ by 5 eV. The sphere's plasmon needs ε₁ near −3.5 and a small ε₂.", "From 2.13 eV to 3.05 eV, ε₁ is negative for one polarisation and positive for another, and that is the widest of several such stretches. But to count as hyperbolic it has to be larger in size than ε₂ in both, and no such range is 0.05 eV wide. Within that stretch it comes nearest at 2.73 eV, where ε is −2.1 + 11i across c and 1.7 + 8.9i along c."]}, "run_times": {"this_property": ["r²SCAN single point with independent-particle optics (30 atoms, 150 k-points, 75-point k-mesh for the optics, 289 bands, k·p interpolation between the k-points): 58 s on 16 vCPUs (AMD EPYC)."]}}